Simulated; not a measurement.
{"title": "GeH₄(g) → GeH₃* + H*, at the two atoms of one dimer (bare Si and bare Si) on Si(001)-2×1, with one C atom in the nearest like top site that isn't bonded to the site", "sort": "dissociative adsorption", "process": "epitaxy on Si from the vapour, or its doping, pretreatment or contamination", "equation": "GeH₄(g) → GeH₃* + H*", "surface": "Si(001)-2×1, with one C atom in the nearest like top site that isn't bonded to the site: rows of dimers, eight to a cell. It is clean. The site is the two atoms of one dimer (Si and Si), which are bare. In the equation, * marks a group on the surface.", "molecules": ["germane"], "series": [{"series": "dissociative adsorption, as a guest atom changes (reaction: GeH₄(g) → GeH₃* + H*; crystal: Si; face: (001)-2×1; cover of the other sites: none; at the two atoms of one dimer (bare Si and bare Si))", "what_changes": "a guest atom", "here": "with one C atom in the nearest like top site that isn't bonded to the site"}, {"series": "dissociative adsorption, as the reaction changes (crystal: Si; face: (001)-2×1; cover of the other sites: none; a guest atom: with one C atom in the nearest like top site that isn't bonded to the site; at the two atoms of one dimer (bare Si and bare Si))", "what_changes": "the reaction", "here": "GeH₄(g) → GeH₃* + H*"}], "method": {"slab": "The slab has 7 atomic layers, and was built at the bulk's r²SCAN+rVV10 lattice constants. Its lowest two layers are held, as is the underside's ending of H. The top's reconstruction and cover were chosen, and weren't tested against others. For this record DFT relaxed all but the 64 held atoms of the slab's 144 (Si₁₁₁CH₃₂), in a periodic cell of 15.37 by 15.37 Å at 90° (2.36 nm²) that is 25 Å high.", "dft": "Plane-wave PAW DFT in our DFT code, with a cutoff of 510 eV (around which the plane waves fade out), the single k-point (0.25, 0.25), Gaussian smearing of 0.02 eV and a dipole correction. Each gas is one molecule in a box, at the same cutoff. Structures were converged on r²SCAN+rVV10's own forces, to 0.03 eV/Å unless a doubt says otherwise, by our optimiser, in which a learned potential only chooses the next point. Each energy is then a single point with a search for lower electronic states, magnetic ones included. The values in HSE06-D3(BJ), rev-vdW-DF2 and RPBE are such single points on r²SCAN+rVV10's structures, and not those methods' own minima or saddles. RPBE has no dispersion term, so can put a state that dispersion binds, as it does a large adsorbed molecule, far too high.", "search": "Paths were searched with the potential PET-MAD (PET-MAD-S 1.6, learned from r²SCAN without spin), with D3(BJ) added. From 2 choices of reacting atoms it relaxed 201 poses with the bonds half made, tried to climb from 17 of them to saddles, and drove the bonds from 20 other starts, and found 14 paths, repeats included. Some of those tries were on this slab with its other bare atoms of group IV capped by H, since the potential can let them catch the fragments. A saddle from there was only a first guess on the bare slab. One of the lowest paths was then tried in DFT. Each saddle has a negative curvature in DFT, and was followed down on both sides. A lower path, or another reaction altogether, may exist. Any barrier between the gas and the path's start wasn't searched for in DFT.", "zero_point_terms": "They are harmonic, from the vibrations of 11 atoms at and around the reacting bonds, with all the others held. Each is for r²SCAN+rVV10's own states, and needn't suit a method whose value is between others.", "warnings": "The optimiser's points go through the program's interface for dynamics, which can warn of a trajectory's energy whenever the search jumps to an unrelated structure. A real change of electronic state at a given structure shows against its single point, and is then listed as a doubt."}, "known_errors": ["This sort of step missed our check against measurements. Against 3 measured activation energies of hydrides' and HCl's sticking on Si(001) and Ge(001), with zero-point terms added and the lowest of our mechanisms for each, r²SCAN+rVV10 was off by 0.33 eV on average (98% of their mean size), and too low in each. On the same structures the error was 0.26 eV (77%) in HSE06-D3(BJ), 0.21 eV (62%) in rev-vdW-DF2, 0.19 eV (57%) in RPBE. An apparent activation energy of sticking is only a rough measure of the saddle's energy from the gas.", "In 94 random steps of this kind, a second search with two to four times the tries found a path more than 0.1 eV lower, or one with no barrier, in 6, where barriers averaged 1.0 eV. Six slower ones hadn't ended, and neither search can find a mechanism that wasn't among its routes.", "On our structures, mostly of non-metals, VASP's single points repeated 133 of r²SCAN+rVV10's barriers to 0.008 eV on average (1% of their mean size), and 159 reaction energies to 0.012 eV (1%). A finer k-mesh moved such values by under 0.01 eV on average (under 1%), and by 0.17 eV at most.", "Energies are electronic ones, extrapolated to no smearing, with no zero-point, thermal or entropy terms and no spin–orbit coupling. They hold for this slab and coverage, and the slab's size wasn't varied for this case."], "reacting_bonds": {"site_and_mechanism": "GeH₃ goes to a surface Si atom and H to the other", "bonds_to_form": ["Ge145–Si12", "H146–Si11"], "bonds_to_break": ["Ge145–H146"]}, "outcome": "One saddle was found on the path.", "values": [{"quantity": "barrier", "definition": "The energy of the saddle less that of the path's start.", "eV": {"r²SCAN+rVV10": 0.27, "HSE06-D3(BJ)": 0.28, "rev-vdW-DF2": 0.29, "RPBE": 0.3}, "agreement": "The slab's 3 methods with dispersion span 0.02 eV, or 7% of r²SCAN+rVV10's value.", "zero_point_term_to_add_eV": {"r²SCAN+rVV10": -0.02}}, {"quantity": "saddle's energy from the gas", "definition": "The energy of the saddle less that of the reactants apart. It's negative where the saddle lies below the gas's level.", "eV": {"r²SCAN+rVV10": -0.17, "HSE06-D3(BJ)": -0.22, "rev-vdW-DF2": -0.09, "RPBE": 0.25}, "agreement": "The slab's 3 methods with dispersion agree on the sign, and span 0.13 eV, or 76% of r²SCAN+rVV10's value. RPBE, without dispersion, has the opposite sign to r²SCAN+rVV10.", "zero_point_term_to_add_eV": {"r²SCAN+rVV10": 0.0}}, {"quantity": "reverse barrier", "definition": "The energy of the saddle less that of the path's end.", "eV": {"r²SCAN+rVV10": 2.27, "HSE06-D3(BJ)": 2.26, "rev-vdW-DF2": 2.11, "RPBE": 2.09}, "agreement": "The slab's 3 methods with dispersion span 0.16 eV, or 7% of r²SCAN+rVV10's value.", "zero_point_term_to_add_eV": {"r²SCAN+rVV10": -0.05}}, {"quantity": "adsorption energy", "definition": "The energy of the path's start less that of the reactants apart. It's negative where the gas binds, before it reacts. Only places near the reacting sites were searched.", "eV": {"r²SCAN+rVV10": -0.43, "HSE06-D3(BJ)": -0.5, "rev-vdW-DF2": -0.38, "RPBE": -0.06}, "agreement": "The slab's 3 methods with dispersion agree on the sign, and span 0.12 eV, or 28% of r²SCAN+rVV10's value. RPBE, without dispersion, has the same sign as r²SCAN+rVV10.", "zero_point_term_to_add_eV": {"r²SCAN+rVV10": 0.03}}, {"quantity": "reaction energy", "definition": "The energy of the path's end less that of the reactants apart. It's negative where the step releases energy. The product is the minimum in which this path ends, and may not be the lowest.", "eV": {"r²SCAN+rVV10": -2.44, "HSE06-D3(BJ)": -2.48, "rev-vdW-DF2": -2.2, "RPBE": -1.85}, "agreement": "The slab's 3 methods with dispersion agree on the sign, and span 0.28 eV, or 11% of r²SCAN+rVV10's value. RPBE, without dispersion, has the same sign as r²SCAN+rVV10.", "zero_point_term_to_add_eV": {"r²SCAN+rVV10": 0.06}}], "rate_constants": {"about": "log₁₀ of rates in s⁻¹ over one saddle at one site, by harmonic transition-state theory. Each takes its method's energies, and r²SCAN+rVV10's quantum vibrations of the atoms that the zero-point terms cover, with those under 50 cm⁻¹ raised to that. The spread is that of the methods with dispersion. It isn't the whole error, since tunnelling, other paths, anharmonic motion and the other atoms' entropy are left out. None is given where a barrier is too low for the theory, or from a molecule that the method binds by under 3kT. They haven't been checked against measurements, and aren't rates of growth or etching.", "tables": [{"of": "From the gas over the saddle. It's for a free site and an ideal gas at 1 Torr, and holds while adsorbed molecules mostly desorb again. None is given where they would mostly fill the site.", "rates": [{"celsius": 400, "log10_per_second": {"r²SCAN+rVV10": 3.6, "HSE06-D3(BJ)": 4.1, "rev-vdW-DF2": 3.1, "RPBE": 0.5}, "spread_in_decades": 1.0}, {"celsius": 600, "log10_per_second": {"r²SCAN+rVV10": 3.5, "HSE06-D3(BJ)": 3.8, "rev-vdW-DF2": 3.1, "RPBE": 1.1}, "spread_in_decades": 0.7}, {"celsius": 800, "log10_per_second": {"r²SCAN+rVV10": 3.5, "HSE06-D3(BJ)": 3.7, "rev-vdW-DF2": 3.1, "RPBE": 1.5}, "spread_in_decades": 0.6}, {"celsius": 1000, "log10_per_second": {"r²SCAN+rVV10": 3.5, "HSE06-D3(BJ)": 3.7, "rev-vdW-DF2": 3.2, "RPBE": 1.8}, "spread_in_decades": 0.5}]}, {"of": "From the path's start over the saddle. The molecule can desorb instead, so this doesn't rank gases by how readily they react.", "rates": [{"celsius": 400, "log10_per_second": {"r²SCAN+rVV10": 10.2, "HSE06-D3(BJ)": 10.2, "rev-vdW-DF2": 10.0, "RPBE": null}, "spread_in_decades": 0.2}, {"celsius": 600, "log10_per_second": {"r²SCAN+rVV10": 10.7, "HSE06-D3(BJ)": 10.6, "rev-vdW-DF2": 10.5, "RPBE": null}, "spread_in_decades": 0.2}, {"celsius": 800, "log10_per_second": {"r²SCAN+rVV10": 10.9, "HSE06-D3(BJ)": 10.9, "rev-vdW-DF2": 10.8, "RPBE": null}, "spread_in_decades": 0.1}, {"celsius": 1000, "log10_per_second": {"r²SCAN+rVV10": 11.1, "HSE06-D3(BJ)": 11.1, "rev-vdW-DF2": 11.0, "RPBE": null}, "spread_in_decades": 0.1}]}, {"of": "Backwards from the path's end over the saddle.", "rates": [{"celsius": 400, "log10_per_second": {"r²SCAN+rVV10": -3.9, "HSE06-D3(BJ)": -3.8, "rev-vdW-DF2": -2.7, "RPBE": -2.6}, "spread_in_decades": 1.2}, {"celsius": 600, "log10_per_second": {"r²SCAN+rVV10": -0.1, "HSE06-D3(BJ)": 0.0, "rev-vdW-DF2": 0.8, "RPBE": 1.0}, "spread_in_decades": 0.9}, {"celsius": 800, "log10_per_second": {"r²SCAN+rVV10": 2.4, "HSE06-D3(BJ)": 2.4, "rev-vdW-DF2": 3.1, "RPBE": 3.2}, "spread_in_decades": 0.7}, {"celsius": 1000, "log10_per_second": {"r²SCAN+rVV10": 4.0, "HSE06-D3(BJ)": 4.1, "rev-vdW-DF2": 4.6, "RPBE": 4.7}, "spread_in_decades": 0.6}]}]}, "notes": ["HSE06-D3(BJ)'s values are less sure, since the program warned of the surface before the step, the path's start, the saddle and the path's end (dispersion reference change)."], "states": {"about": "All of these are r²SCAN+rVV10's, unless a key names another method. An atom's number is its place in the cell, and a bonded neighbour is any atom within about 1.3 times the sum of the covalent radii, which at a saddle can be a mere contact. Energies count from the surface before the step, with any arriving gas far away. An imaginary wavenumber is from DFT's curvature along a direction that the optimiser's model gave, so its size is a lower limit. Stiff vibrations are the harmonic ones above 1300 cm⁻¹, of the atoms around the reacting bonds alone. Bader's charges are left out where their basins were doubtful, and on a slab with covalent bonds between like atoms, where their signs can mislead. Löwdin's are on another scale, and are too positive by the electrons that their orbitals miss, as their mean shows. A slab's gap and edges are those of the whole thin slab at its k-points, surface states and underside included, so they aren't the material's own. Those points omit Γ, so they can overstate even the slab's gap, and serve only to compare states. Where a molecule has no bound empty level, its LUMO is a state of its box. The dipole is the whole cell's, and is positive where its positive end is on top.", "in_order": [{"state": "the surface before the step", "is": "a minimum", "bonded_neighbours_Å": {"Si11": "Si12 2.33, Si27 2.38, Si23 2.38", "Si12": "Si11 2.33, Si24 2.37, Si28 2.39"}, "loewdin_charges_e": {"Si11": 0.22, "Si12": -0.13, "mean of all atoms": 0.04}, "gap_eV": {"r²SCAN+rVV10": 0.55, "HSE06-D3(BJ)": 0.94}, "band_edges_from_the_vacuum_eV": {"r²SCAN+rVV10": {"highest_filled": -5.27, "lowest_empty": -4.72}, "HSE06-D3(BJ)": {"highest_filled": -5.44, "lowest_empty": -4.5}}, "dipole_e_Å": -0.26}, {"state": "the arriving gas", "is": "a molecule of GeH₄", "lengths_Å": {"Ge145–H146": 1.52}, "stiff_vibrations_per_cm": [2165, 2175, 2176, 2176], "bonded_neighbours_Å": {"Ge145": "H146 1.52, H149 1.52, H148 1.52, H147 1.52", "H146": "Ge145 1.52"}, "loewdin_charges_e": {"Ge145": 0.39, "H146": -0.04, "mean of all atoms": 0.04}, "homo_lumo_gap_eV": {"r²SCAN+rVV10": 8.5, "HSE06-D3(BJ)": 8.66}}, {"state": "the path's start", "is": "a minimum", "energy_eV": -0.43, "lengths_Å": {"Ge145–Si12": 3.85, "H146–Si11": 1.78, "Ge145–H146": 1.61}, "stiff_vibrations_per_cm": [1739, 2160, 2201, 2222], "bonded_neighbours_Å": {"Si11": "H146 1.78, Si12 2.39, Si27 2.40, Si23 2.41", "Si12": "Si24 2.38, Si11 2.39, Si28 2.40", "Ge145": "H147 1.51, H149 1.51, H148 1.52, H146 1.61", "H146": "Ge145 1.61, Si11 1.78"}, "loewdin_charges_e": {"Si11": 0.21, "Si12": -0.2, "Ge145": 0.52, "H146": -0.07, "mean of all atoms": 0.04}, "gap_eV": {"r²SCAN+rVV10": 0.6, "HSE06-D3(BJ)": 0.98}, "dipole_e_Å": 0.22}, {"state": "the saddle", "is": "a saddle", "energy_eV": -0.17, "lengths_Å": {"Ge145–Si12": 2.99, "H146–Si11": 1.59, "Ge145–H146": 1.82}, "angles_deg": {"H146–Ge145–Si12": 75, "Ge145–H146–Si11": 119}, "imaginary_wavenumber_per_cm": 220, "stiff_vibrations_per_cm": [1707, 2082, 2148, 2193], "bonded_neighbours_Å": {"Si11": "H146 1.59, Si12 2.39, Si27 2.40, Si23 2.43, Ge145 2.95", "Si12": "Si24 2.37, Si28 2.38, Si11 2.39", "Ge145": "H149 1.52, H147 1.52, H148 1.54, H146 1.82, Si11 2.95", "H146": "Si11 1.59, Ge145 1.82"}, "loewdin_charges_e": {"Si11": 0.19, "Si12": -0.18, "Ge145": 0.5, "H146": -0.04, "mean of all atoms": 0.04}, "gap_eV": {"r²SCAN+rVV10": 0.61, "HSE06-D3(BJ)": 0.98}, "dipole_e_Å": 0.13}, {"state": "the path's end", "is": "a minimum", "energy_eV": -2.44, "lengths_Å": {"Ge145–Si12": 2.37, "H146–Si11": 1.49, "Ge145–H146": 4.06}, "stiff_vibrations_per_cm": [2105, 2131, 2142, 2156], "bonded_neighbours_Å": {"Si11": "H146 1.49, Si12 2.40, Si27 2.40, Si23 2.42", "Si12": "Si24 2.35, Si28 2.36, Si11 2.40, Ge145 2.37", "Ge145": "H148 1.52, H149 1.53, H147 1.53, Si12 2.37", "H146": "Si11 1.49"}, "loewdin_charges_e": {"Si11": 0.14, "Si12": 0.06, "Ge145": 0.27, "H146": -0.04, "mean of all atoms": 0.04}, "gap_eV": {"r²SCAN+rVV10": 0.63, "HSE06-D3(BJ)": 1.01}, "dipole_e_Å": -0.16}]}, "structures": {"about": "Positions in Å of the reacting groups and the atoms that hold them, with the vacuum along +z. The slab is periodic in its plane, so two bonded atoms may be printed a cell apart. The minima and saddles are r²SCAN+rVV10's.", "the path's start": "Si11 8.61 7.59 14.71; Si12 10.92 7.67 15.32; Si23 7.89 5.51 13.74; Si24 11.35 5.89 13.80; Si27 7.81 9.65 13.79; Si28 11.41 9.48 13.82; Ge145 7.97 7.92 17.78; H146 7.68 7.56 16.24; H147 8.74 9.22 17.79; H148 6.55 8.04 18.33; H149 8.73 6.73 18.31", "the saddle": "Si11 8.52 7.59 14.78; Si12 10.88 7.68 15.21; Si23 7.88 5.49 13.74; Si24 11.37 5.85 13.78; Si27 7.81 9.66 13.79; Si28 11.42 9.52 13.80; Ge145 9.15 7.97 17.63; H146 7.99 7.62 16.28; H147 9.95 9.26 17.76; H148 7.82 8.18 18.36; H149 9.79 6.68 18.10", "the path's end": "Si11 8.36 7.58 15.00; Si12 10.76 7.68 15.02; Si23 7.90 5.55 13.77; Si24 11.37 5.81 13.73; Si27 7.81 9.60 13.82; Si28 11.42 9.57 13.76; Ge145 11.86 7.63 17.12; H146 7.86 7.59 16.40; H147 13.37 7.65 16.87; H148 11.49 8.85 17.96; H149 11.51 6.36 17.88"}, "run_times": ["relaxations with the learned potential PET-MAD and D3(BJ) (144 atoms): 85 s on 8 vCPUs (AMD EPYC).", "r²SCAN+rVV10 relaxation in our DFT code, with the learned potential PET-MAD choosing the steps, 7 runs (144 to 149 atoms): 62 to 262 s each on 16 vCPUs (AMD EPYC).", "r²SCAN+rVV10 single point in our DFT code, with a search for lower electronic states, 10 runs (144 to 149 atoms): 106 to 221 s each on 16 vCPUs (AMD EPYC, Intel Xeon).", "search for the step's paths with the learned potential PET-MAD and D3(BJ), 2 runs (149 to 163 atoms): 2,922 to 3,323 s each on 16 vCPUs (AMD EPYC).", "r²SCAN+rVV10 relaxation of a molecule in our DFT code, with the learned potential PET-MAD choosing the steps (5 atoms): 18 s on 8 vCPUs (AMD EPYC).", "r²SCAN+rVV10 single point of a molecule in our DFT code, with a search for lower electronic states (5 atoms): 19 s on 8 vCPUs (AMD EPYC).", "r²SCAN+rVV10 search for saddles and their ends in our DFT code, with the learned potential PET-MAD choosing the steps (149 atoms): 428 s on 16 vCPUs (AMD EPYC).", "rev-vdW-DF2 single point of a molecule in our DFT code, with a search for lower electronic states (5 atoms): 11 s on 8 vCPUs (AMD EPYC).", "RPBE single point of a molecule in our DFT code, with a search for lower electronic states (5 atoms): 6 s on 8 vCPUs (AMD EPYC).", "HSE06-D3(BJ) single point of a molecule in our DFT code, with a search for lower electronic states (5 atoms): 16 s on 8 vCPUs (AMD EPYC).", "rev-vdW-DF2 single point in our DFT code, with a search for lower electronic states (144 atoms): 53 s on 16 vCPUs (AMD EPYC).", "RPBE single point in our DFT code, with a search for lower electronic states (144 atoms): 41 s on 16 vCPUs (AMD EPYC).", "HSE06-D3(BJ) single point in our DFT code, with a search for lower electronic states (144 atoms): 24 s on one H200.", "rev-vdW-DF2 single points on 3 structures in our DFT code, with a search for lower electronic states (149 atoms): 195 s on 16 vCPUs (AMD EPYC).", "RPBE single points on 3 structures in our DFT code, with a search for lower electronic states (149 atoms): 169 s on 16 vCPUs (AMD EPYC).", "HSE06-D3(BJ) single points on 3 structures in our DFT code, with a search for lower electronic states (149 atoms): 68 s on one H200.", "r²SCAN+rVV10 force constants by finite differences in our DFT code, 4 runs (144 to 149 atoms): 328 to 872 s each on 16 vCPUs (AMD EPYC).", "r²SCAN+rVV10 force constants by finite differences in our DFT code (5 atoms): 53 s on 8 vCPUs (AMD EPYC)."]}